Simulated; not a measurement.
{"formula": "Gd3Au4Al2", "space_group": "C2/m", "property": "Mössbauer parameters", "of": {"nucleus": "197Au"}, "method": {"name": "r²SCAN", "program": "dft", "known_error": "Those of linear gold(I) were 11 to 38% too small, and those of square-planar gold(III) up to 1.9 mm/s off, most of all where the measured one is near zero. These runs use the DFT code's usual PAW data, as the ground state did."}, "notes": ["The hyperfine field rests on the calculated magnetic order, leaves out its orbital and dipolar parts, which can be as large, and isn't given as a value. It has hardly been tested at this nucleus, and may be several times off.", "Spin–orbit coupling is left out, which can move the gradients at and beside Gd and Au. In our tests it moved some heavy elements' by next to nothing, and Bi's in Bi₂Se₃ by over half.", "The gradients are those of the magnetic state, whose order, uneven filling of the orbitals or slight distortion can give a site a gradient or an asymmetry that the structure's symmetry forbids.", "The line was fitted to shifts from −1.47 to +2.45 mm/s, so one outside that range may be further off.", "The remaining notes are on the crystal's structure and ground state.", "r²SCAN can choose the wrong magnetic order in a metal."], "structure": {"cell": {"a": 10.909, "b": 4.529, "c": 8.682, "beta": 114.89}, "sites": [["Gd", "2a", 0, 0, 0], ["Gd", "4i", 0.3587, 0, 0.3099], ["Au", "4i", 0.0853, 0, 0.4061], ["Au", "4i", 0.2837, 0, 0.9266], ["Al", "4i", 0.3411, 0, 0.6679]], "relaxed_in": "r²SCAN", "starting_structure": "a guess, made by putting other elements into another crystal's structure, and relaxing or resizing it with learned potentials"}, "values": {"sites": {"Au1": {"isomer_shift_mm_per_s": null, "quadrupole_splitting_mm_per_s": 2.53, "Vzz_1e21_V_per_m2": 21.9, "asymmetry": 0.73, "Vzz_axis": "towards a neighbouring Al", "contact_hyperfine_field_T": null}, "Au2": {"isomer_shift_mm_per_s": null, "quadrupole_splitting_mm_per_s": 4.47, "Vzz_1e21_V_per_m2": 41.2, "asymmetry": 0.38, "Vzz_axis": "at 83° to its shortest bond (to Al)", "contact_hyperfine_field_T": null}}}, "ground_state": {"method": "r²SCAN", "program": "dft", "energy_above_hull_meV_per_atom": 0, "magnetic_order": "antiferromagnetic"}, "notes_on_the_results": {"notes": ["The parameters are for atoms at rest. Velocities are for the γ ray of 77.3 keV. The splitting has the sign of eQVzz, for the ground level's tabulated quadrupole moment Q of +547 mb (Stone, IAEA, INDC(NDS)-0833, 2021). A site's number counts its element's sites in the structure's order.", "At Au1 the isomer shift comes out as +4.94 mm/s.", "At Au1 the calculation gives a contact hyperfine field of size 12.7 T.", "At Au2 the isomer shift comes out as +5.82 mm/s.", "At Au2 the calculation gives a contact hyperfine field of size 22.5 T.", "By Löwdin's projections in the DFT code, Au1's d orbitals hold 9.55 electrons, and dxy + dx²−y² − (dxz + dyz)/2 − dz² is −0.02, with z along the axis of Vzz; Au2's d orbitals hold 9.57 electrons, and dxy + dx²−y² − (dxz + dyz)/2 − dz² is −0.03, with z along the axis of Vzz. These counts move charge from anions to cations, so they compare only between sites with like neighbours, and to about 0.03 electron. A positive imbalance makes Vzz more positive, but uneven p orbitals, which aren't counted, often outweigh it.", "The isomer shift is against a source in Pt, from the density at the nucleus by a straight line that is fitted to the measured shifts of 12 sites. It misses those by nearly a fifth of their range, so the shift isn't given as a value."]}, "run_times": {"this_property": ["r²SCAN single point with electric field gradients (18 atoms, 480 k-points, spin-polarised): 2.2 min on 16 vCPUs (Intel Xeon).", "r²SCAN single point with electric field gradients on a coarser k-mesh as a check (18 atoms, 240 k-points, spin-polarised): 94 s on 16 vCPUs (Intel Xeon).", "r²SCAN single point (18 atoms, 270 k-points, spin-polarised): 68 s on 16 vCPUs (AMD EPYC).", "Together these used 79 vCPU-minutes."]}}